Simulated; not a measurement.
{"formula": "WMoTe2Se2", "space_group": "P-6m2", "property": "dielectric response", "method": {"name": "r²SCAN perturbation theory for the field, and r²SCAN+rVV10 finite displacements for the vibrations, at 0 K", "program": "dft", "known_error": "In our tests against measurements, in r²SCAN, electronic permittivities over 5, in transition metals' compounds, were typically 16% too high (12 crystals), and static ones under 20 in those compounds were 13% off (10, mostly measured at room temperature)."}, "notes": ["In our tests on crystals that have gaps under 1.5 eV and no Pb or Bi, the electronic permittivity was up to 40% off.", "The indices and the reflectance, at normal incidence, hold well below the gap and above the vibrations, and the polarisability is by Clausius and Mossotti's relation. A single permittivity is a mean over directions, and the single index and the reflectance follow from the mean electronic permittivity. The principal indices are listed lowest first, and the birefringence is their spread.", "Tensors have x along a and y in the plane of a and b, and a Born tensor is that of the atom at its site's listed position, with a row for each direction of the field.", "The listed frequencies are harmonic, at Γ and transverse, with each degenerate set given once. Stability away from Γ wasn't calculated.", "The static permittivity is for a cell that keeps its shape, so it leaves out any part from a piezoelectric strain.", "The values leave out spin–orbit coupling.", "The remaining notes are on the crystal's structure and ground state.", "Without spin–orbit coupling, a narrow gap in r²SCAN+rVV10 of a compound of Sb, Te, Hg or Tl can be too wide as well as too narrow.", "With spin–orbit coupling a gap in r²SCAN+rVV10 is usually too narrow, so it needn't be nearer the real one than the gap without."], "caution": "Some of these results are doubtful; see the notes after them.", "values": {"static_permittivity": 14.7, "electronic_permittivity": 14.0, "ionic_permittivity": 0.68, "refractive_index": 3.74, "principal_refractive_indices": [2.72, 4.154, 4.154], "birefringence": 1.434, "reflectance_below_the_gap": 0.334, "electronic_polarisability_Å3_per_formula_unit": 26.8, "static_permittivity_tensor": [[18.2, 0, 0], [0, 18.2, 0], [0, 0, 7.49]], "electronic_permittivity_tensor": [[17.3, 0, 0], [0, 17.3, 0], [0, 0, 7.4]], "born_charges_e": [{"site": "W", "mean": -0.93, "tensor": [[-0.98, 0, 0], [0, -0.98, 0], [0, 0, -0.84]]}, {"site": "Mo", "mean": -2.48, "tensor": [[-3.23, 0, 0], [0, -3.23, 0], [0, 0, -0.97]]}, {"site": "Te", "mean": 1.23, "tensor": [[1.61, 0, 0], [0, 1.61, 0], [0, 0, 0.48]]}, {"site": "Se", "mean": 0.47, "tensor": [[0.49, 0, 0], [0, 0.49, 0], [0, 0, 0.43]]}], "infrared_active_frequencies_cm-1": [22, 37, 237, 242, 295, 297], "permittivity_that_each_adds": [0.0, 0.0, 0.04, 0.61, 0.03, 0.0], "other_optical_frequencies_cm-1": [121, 169, 177, 249], "highest_polar_longitudinal_frequency_cm-1": 297}, "structure": {"cell": {"a": 3.412, "c": 13.708}, "sites": [["W", "1a", 0, 0, 0], ["Mo", "1d", "1/3", "2/3", 0.5], ["Te", "2g", 0, 0, 0.3655], ["Se", "2h", "1/3", "2/3", 0.1187]], "relaxed_in": "r²SCAN+rVV10", "starting_structure": "a calculated one from the Alexandria database"}, "ground_state": {"method": "r²SCAN+rVV10", "program": "dft", "energy_above_hull_meV_per_atom": 35, "magnetic_order": "none"}, "notes_on_the_results": {"notes": ["The least direct gap is only 0.77 eV in r²SCAN+rVV10, whose gaps are usually too narrow, so the electronic permittivity and the figures that grow with it may be too large. In our tests r²SCAN's ε∞ was 7% above measurement in GaAs, but 29% in Cu₂O, whose band edge has d states.", "Of the 0.68 that the ions add to the mean permittivity, 0.61 comes from the vibration at 242 cm⁻¹ (kinetic energy 73% Mo and 27% Te). The polar vibrations' mean frequency, weighted by what each adds and taken over inverse squares, is 244 cm⁻¹.", "The lowest optical vibration's kinetic energy is 36% Te, 27% W, 23% Se and 13% Mo, and the highest one's 34% Se, 29% W, 26% Mo and 10% Te."]}, "run_times": {"this_property": ["r²SCAN+rVV10 finite-difference Γ-point phonons with their ground state (6 atoms, 363 k-points): 56 s on 16 vCPUs (Intel Xeon).", "r²SCAN DFPT permittivity and Born charges with their ground state (6 atoms, 363 k-points, further k-points of its own for the field's response): 20 s on 16 vCPUs (AMD EPYC).", "Together these used 20 vCPU-minutes."]}}